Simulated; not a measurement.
{"formula": "Co2S3", "space_group": "P2_1/m", "property": "relaxed structure and formation energy", "method": {"name": "r²SCAN", "program": "dft", "known_error": "On compounds other than oxides and halides in our tests, it missed measured formation enthalpies by 0.06 eV per atom and volumes by 1.6% on average. Its competing phases and elements may have used any of our builds. Put on one zero, their energies agreed within 0.13 meV per atom in nine of ten, but about one magnetic run in fifty ended in another state."}, "notes": ["A learned potential took the relaxation's first steps, and DFT finished it. No distortion of lower symmetry was looked for, except any that an order of spins or orbitals brings, so the crystal may be unstable against one.", "The hull is built from a list of measured and predicted phases of these elements, in the same method. Most of those were relaxed by a learned potential and then loosely by DFT, which in a few left the potential's cell as it was.", "In our tests the cohesive energies of 22 transition metals missed by 0.4 eV per atom on average, and a compound carries its elements' errors in proportion.", "A label such as Co1 counts that element's sites, in the structure's order."], "caution": "Some of these results are doubtful; see the notes after them.", "values": {"formation_energy_eV_per_atom": -0.457, "energy_above_hull_meV_per_atom": 59, "cohesive_energy_eV_per_atom": 4.12, "band_gap_eV": 0.05, "gap_is_direct": false, "least_direct_gap_eV": 0.46, "density_g_per_cm3": 4.75, "volume_Å3_per_atom": 14.97, "magnetic_order": "none", "dimensions_of_bonding": 3, "is_polar": false, "nearest_neighbours_Å": {"Co–S": 2.19}, "neighbours": {"Co1": "6 S at 2.20 to 2.38 Å and 1 Co at 2.77 Å [CoS₆ octahedron, angles 85 to 96°]", "Co2": "6 S at 2.19 to 2.35 Å and 1 Co at 2.77 Å [CoS₆ octahedron, angles 83 to 101°]", "S1": "4 Co (2 at 2.19, 1 at 2.21 and 1 at 2.28 Å)", "S2": "3 Co (2 at 2.20 and 1 at 2.21 Å)", "S3": "5 Co (1 at 2.30, 2 at 2.35 and 2 at 2.38 Å)"}, "lowest_mixture_of_other_formulas": [{"formula": "Co3S4", "space_group": "Fd-3m", "share_of_atoms": 0.7, "formation_energy_eV_per_atom": -0.541, "structure_is_from": "the Materials Project"}, {"formula": "CoS2", "space_group": "Pa-3", "share_of_atoms": 0.3, "formation_energy_eV_per_atom": -0.46, "structure_is_from": "the Materials Project"}], "energy_above_that_mixture_meV_per_atom": 59}, "measured": ["Measured on Co2S3 (cubic): density 4.8 g/cm³ (298 K).", "Measured on Co2S3 (phase not stated): density 4.8 g/cm³.", "Measured on Co2S3 (phase not stated): formation enthalpy -51 kcal/mol (298 K)."], "structure": {"cell": {"a": 5.813, "b": 3.281, "c": 8.085, "beta": 103.83}, "sites": [["Co", "2e", 0.1445, 0.25, 0.167], ["Co", "2e", 0.2708, 0.25, 0.5199], ["S", "2e", 0.5134, 0.25, 0.3465], ["S", "2e", 0.786, 0.25, 0.9965], ["S", "2e", 0.9608, 0.25, 0.6517]], "relaxed_in": "r²SCAN", "before_relaxation": {"source": "a calculated one from the Alexandria database", "space_group": "P2_1/m", "cell": {"a": 5.86, "b": 3.315, "c": 7.975, "beta": 103.71}, "sites": [["Co", "2e", 0.1463, 0.25, 0.1708], ["Co", "2e", 0.2723, 0.25, 0.5221], ["S", "2e", 0.5152, 0.25, 0.3453], ["S", "2e", 0.79, 0.25, 0.9959], ["S", "2e", 0.9604, 0.25, 0.6508]]}}, "notes_on_the_results": {"notes": ["With a gap as narrow as this crystal's, r²SCAN can put the wrong valley lowest, as it does in Ge.", "Through its 6 S, Co1 shares a face with 1 Co, edges with 4 Co, and corners with 6 Co (Co–S–Co 129 to 131°). Through its 6 S, Co2 shares a face with 1 Co, edges with 6 Co, and corners with 6 Co (Co–S–Co 129 to 131°).", "The formation energy is relative to ferromagnetic fcc Co (lower in r²SCAN than its usual form) and orthorhombic S₈.", "Another structure of this formula, one from the Materials Project in space group R-3c, lies 36 meV per atom below the crystal. That structure has a formation energy of −0.493 eV per atom and 13.9 Å³ per atom, and is listed with 10 atoms in its primitive cell. On its own mesh of k-points, that structure's gap is 0.1 eV in r²SCAN (a full calculation, which looks between those k-points, may find it up to 1 eV narrower, or closed).", "No lower state came from starting with parallel or opposed spins.", "The band gap is indirect, from a point near k = (0.24, 0, 0.18) to a point near k = (0, 0.27, 0). The least direct gap lies at a point near k = (0.18, 0.23, −0.1). Here k is in the reciprocal axes of the conventional cell.", "In r²SCAN, a gap as narrow as this crystal's is often half the real one, or less."]}, "run_times": {"relaxation_and_ground_state": ["The learned potential PET-OMat, first guess at the structure, which DFT may not use (10 atoms): 7 s on 4 vCPUs (Intel Xeon).", "r²SCAN single point, 7 runs (10 atoms): from 11 s (216 k-points, light settings) to 63 s (168 k-points, spin-polarised, light settings) on 4 vCPUs (Intel Xeon), summing to 3.5 min.", "r²SCAN single point, 10 runs: from 4 s (10 atoms, 216 k-points, spin-polarised, light settings) to 41 s (20 atoms, 90 k-points, spin-polarised, light settings) on 16 vCPUs, summing to 2.5 min.", "r²SCAN relaxation (10 atoms, 280 k-points, 8 steps): 14 s on 16 vCPUs (Intel Xeon).", "r²SCAN single point with band energies, 3 runs (10 atoms, 288 k-points): from 13 s (bands at 81 k-points) to 19 s (bands at 378 k-points) on 16 vCPUs (Intel Xeon), summing to 46 s.", "r²SCAN single point with band energies, 2 runs (10 atoms, 288 k-points): 17 s (bands at 15 k-points) and 24 s (bands at 45 k-points) on 4 vCPUs (Intel Xeon).", "Together these used 73 vCPU-minutes."]}}